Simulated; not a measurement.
{"formula": "BaCu2GeSe4", "space_group": "P3_121", "property": "point defect", "of": {"defect": "Sb on Ge's site"}, "method": {"name": "HSE06 supercell at one k-point, with the atoms held where r²SCAN+rVV10 left them after a search in PBEsol, and corrected for its size", "program": "VASP 6.6.1, with our DFT code for the band gap and the permittivities, and pydefect 0.10.1 for the correction"}, "notes": ["Charges from +1 to −1 were calculated, in a supercell of 72 atoms whose images lie 11.2 Å apart. There, at one mean-value k-point, away from Γ, VASP relaxed eleven defect structures with PBEsol, and then, with r²SCAN+rVV10, the best at each charge that the defect held. A relaxation stops, often at its first step in the second functional, once it is predicted to gain under 4 meV more in the first or 8 meV in the second, and that gain is counted. One that runs out of steps may have up to 50 meV left. The size correction (after Kumagai and Oba) uses a static permittivity of 11.7 to 11.9 by axis.", "Only the nearest neighbours are listed, so longer bonds may be left out.", "The remaining notes are on the crystal's structure and ground state.", "r²SCAN+rVV10 puts Cu's and Ag's filled d levels too high, so such a compound's gap is typically 0.6 to 1.1 eV too narrow, and can close."], "structure": {"cell": {"a": 6.493, "c": 16.159}, "sites": [["Ba", "3a", 0.4508, 0, "1/3"], ["Cu", "6c", 0.0752, 0.4289, 0.4217], ["Ge", "3b", 0.2866, 0, "5/6"], ["Se", "6c", 0.0372, 0.5317, 0.0517], ["Se", "6c", 0.1054, 0.7706, 0.4965]], "relaxed_in": "r²SCAN+rVV10", "starting_structure": "a calculated one from the Materials Project"}, "values": {"host_band_gap_eV": 1.67, "stable_charges": [1, 0, -1], "transition_levels": [{"charges": "+1/0", "above_valence_band_eV": 0.97, "below_conduction_band_eV": 0.7}, {"charges": "0/-1", "above_valence_band_eV": 1.29, "below_conduction_band_eV": 0.38}]}, "ground_state": {"method": "r²SCAN+rVV10", "program": "our DFT code", "energy_above_hull_meV_per_atom": 10, "magnetic_order": "none"}, "notes_on_the_results": {"notes": ["VASP then ran HSE06 on three of the defect's structures and on the perfect cell, with the atoms held. Those are the states that were stable in r²SCAN or might become so, and the hybrid hasn't tested any other charge. The valence-band top is the perfect cell's highest level, moved by r²SCAN's step from its k-point to the true top, and the gap of 1.7 eV is HSE06's by our DFT code.", "As the Fermi level rises through the gap, the defect's charge goes from +1 to 0, then −1. (+1/0) lies 0.97 eV above the valence-band top and 0.70 eV below the conduction-band bottom. (0/−1) lies 1.29 eV above the valence-band top and 0.38 eV below the conduction-band bottom.", "Counting from the valence-band top, the study from r²SCAN+rVV10's energies, in the same gap, has (+1/0) at 0.87 eV; (0/−1) at 1.22 eV.", "At a charge of +1, it has 4 Se at 2.55 Å, where Ge had 4 Se at 2.38 Å. At a charge of 0, with one unpaired electron and 74% of the atoms' spin on four Se and one Sb, it has 4 Se at 2.63 Å, where Ge had 4 Se at 2.38 Å. At a charge of −1, it has 4 Se at 2.64 to 2.71 Å, where Ge had 4 Se at 2.38 Å, and lies 0.4 Å off the site."], "on_the_method": {"known_error": "Twenty donors' levels were 0.13 eV from measured ones on average, but the eight deeper than 0.1 eV were 0.3 off and the worst 1.2."}}, "run_times": {"this_property": ["Our DFT code, r²SCAN single point, 2 runs (24 atoms): 37 s (36 k-points) and 69 s (72 k-points) on 4 vCPUs (AMD EPYC).", "Our DFT code, r²SCAN single point with band energies, 2 runs (24 atoms, 50 k-points): 24 s (bands at 7 k-points) and 50 s (bands at 51 k-points) on 16 vCPUs (AMD EPYC).", "Our DFT code, r²SCAN single point with band energies (24 atoms, 50 k-points, bands at 3 k-points): 61 s on 4 vCPUs (AMD EPYC).", "Our DFT code, HSE06 single point with band energies (24 atoms, 36 k-points, bands at 3 k-points): 4.2 min on 32 vCPUs (AMD EPYC).", "Our DFT code, r²SCAN single point with band energies (24 atoms, 50 k-points, bands at 4 k-points): 36 s on 4 vCPUs (AMD EPYC).", "Our DFT code, r²SCAN DFPT Γ-point phonons, permittivity and Born charges with their ground state (24 atoms, 50 k-points, 147-point k-mesh for the density and further k-points of its own for the field's response): 8.6 min on 16 vCPUs (AMD EPYC).", "pydefect, finite-size charge corrections, 18 runs: 2 to 4 s each on 4 vCPUs (AMD EPYC), summing to 50 s.", "Its runs, timed or not, include those on the perfect crystal, and the semilocal search for the defect's structures."]}}